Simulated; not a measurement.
{"formula": "MnScSe3", "space_group": "R-3", "property": "band gap", "method": {"name": "HSE06, without phonons or spin–orbit coupling", "program": "dft", "known_error": "In our tests HSE06 and r²SCAN disagreed on which magnets are half-metals, as on Co₂MnSi and Co₂FeSi, and we have no test of one spin's gap against measurement."}, "notes": ["HSE06 exaggerates a metal's splitting of the spins, and can make a half-metal of one that really has no such gap, or no moments.", "The calculation keeps the crystal's symmetry, so it could miss a gap that needs orbitals or charges to order, or atoms to pair.", "The remaining notes are on the crystal's structure and ground state.", "Without a U, r²SCAN can turn an insulating sulfide or selenide with moments into a metal, as r²SCAN did GaV₄S₈ in our tests, though most such metals had no gap in HSE06 either.", "r²SCAN can give a metal moments that are too large, or that the real one lacks, and can choose the wrong order."], "caution": "The crystal's structure or ground state is in some doubt; see the notes after the results.", "values": {"band_gap_eV": 0.0, "gap_of_one_spin_eV": 2.14}, "structure": {"cell": {"a": 6.615, "c": 17.918}, "sites": [["Mn", "6c", 0, 0, 0.1579], ["Sc", "6c", 0, 0, 0.3442], ["Se", "18f", 0.0146, 0.3583, 0.419]], "relaxed_in": "r²SCAN", "starting_structure": "a calculated one from the Alexandria database"}, "ground_state": {"method": "r²SCAN", "program": "dft", "energy_above_hull_meV_per_atom": 96, "band_gap_eV": 0.0, "magnetic_order": "ferromagnetic"}, "notes_on_the_results": {"notes": ["It is a half-metal in HSE06: the minority spin has a gap of 2.14 eV, with the Fermi level about 0.1 eV above the gap's lower edge.", "In r²SCAN it is a half-metal too.", "The remaining notes are on the crystal's structure and ground state.", "The Mn ions lie on a symmetry axis and, by a rough count from the net moment, may have their d level partly filled, and no run started from a Jahn–Teller distortion that alternates from ion to ion. So r²SCAN could have missed a gap that needs such a distortion, or an order of the orbitals or charges."]}, "run_times": {"this_property": ["HSE06 single point with band energies, 2 runs (10 atoms, 4×4×4 k-mesh, bands at 8 k-points, spin-polarised): 67 to 88 s each on 16 vCPUs (AMD EPYC).", "PBEsol+U single point, 2 runs (10 atoms, 16 k-points, spin-polarised): 5 to 7 s each on 4 vCPUs (AMD EPYC).", "PBEsol+U search for the lowest filling of the orbitals (10 atoms, 16 k-points, spin-polarised, light settings): 5 s on 4 vCPUs (AMD EPYC).", "Together these used 42 vCPU-minutes."]}}